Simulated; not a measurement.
{"formula": "Li8SnO6", "space_group": "R-3", "property": "orbital make-up of the electronic states", "method": {"name": "r²SCAN, with Löwdin's projections of the states", "program": "our DFT code", "known_error": "In our tests on 61 crystals, our DFT code and VASP agreed within 0.05 eV on a centre and 1 point on a share nine times in ten, but another choice of orbitals often changes a share by 10 to 60% of itself, and typically moves a centre by 0.1 eV, or by 0.3 for an early metal's d and 0.7 for a metal's p."}, "notes": ["Our DFT code projects the states on free atoms' orbitals, made orthogonal by Löwdin's method, and our own script averages over energy, so counts and shares are approximate.", "A shell's centre is the mean energy of the middle 80% of its filled states, over all its element's atoms, and its marks are the means around their 10% and 90% points. Its count includes its share of the bonds, so a formally empty shell has one too.", "What a shell has below the lowest energy that is counted, as in the 2s bands of N, O and F, is left out, so its count can be short.", "Energies are from the valence-band top, and states are counted down to −12 eV, or −17 for Sn 5s. A shell may have gaps between its marks, so its centre is a mean and needn't be a level. Weight in a distant band can pull a mark far out, and the centre too.", "The shares of the highest filled and the lowest empty state are means over any states that are degenerate with them. Those within 0.3 eV can differ, since a flatter band nearby can outweigh that state.", "These states are calculated without spin–orbit coupling, which would split Sn 5p.", "The remaining notes are on the crystal's structure and ground state.", "The gap in r²SCAN is typically 20 to 30% too narrow, by our tests."], "caution": "Some of these results are doubtful; see the notes after them.", "structure": {"cell": {"a": 5.44, "c": 15.24}, "sites": [["Li", "6c", 0, 0, 0.3449], ["Li", "18f", -0.0195, 0.3552, 0.1205], ["Sn", "3a", 0, 0, 0], ["O", "18f", -0.0125, 0.3039, 0.9188]], "relaxed_in": "r²SCAN", "starting_structure": "a measured one from the Crystallography Open Database"}, "values": {"filled_shells": {"Sn 5s": {"electrons_per_atom": 0.7, "centre_eV": -5.47, "lower_mark_eV": -5.6, "upper_mark_eV": -5.4}, "Sn 5p": {"electrons_per_atom": 1.0, "centre_eV": -3.07, "lower_mark_eV": -3.4, "upper_mark_eV": -2.4}, "O 2p": {"electrons_per_atom": 5.3, "centre_eV": -1.28, "lower_mark_eV": -3.3, "upper_mark_eV": -0.2}}, "shares_within_0.3_eV_of_the_valence_band_top_percent": {"O 2p": 98, "the rest": 2}, "shares_within_0.3_eV_of_the_conduction_band_bottom_percent": {"O 2p": 19, "Sn 5s": 19, "the rest": 62}, "shares_of_the_highest_filled_state_percent": {"O 2p": 98, "the rest": 2}, "shares_of_the_lowest_empty_state_percent": {"Sn 5s": 17, "O 2p": 15, "the rest": 67}}, "ground_state": {"method": "r²SCAN", "program": "our DFT code", "energy_above_hull_meV_per_atom": 0, "magnetic_order": "none"}, "notes_on_the_results": {"notes": ["The rest of the states lies in shells that aren't named, such as most elements' outer s, or in no orbital, as between the atoms. At the conduction-band bottom it is so large that the named shells are a poor description. Most metals' empty p shells aren't projected on, so their neighbours' counts and shares take in part of that weight."]}, "run_times": {"this_property": ["Our DFT code, r²SCAN single point with density of states (15 atoms, 6×6×6 k-mesh, 12×12×12 k-mesh for the density of states): 9 s on 16 vCPUs (AMD EPYC)."]}}